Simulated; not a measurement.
{"formula": "BaPd2P4", "space_group": "I4/mmm", "property": "surface energy and work function", "of": {"face": "(2 1 1)", "termination": "PdP, with P at 0.59 Å beneath it as cut"}, "method": {"name": "r²SCAN on a slab", "program": "dft", "known_error": "In our r²SCAN tests, work functions were 0.2 eV too low on average and up to 0.7 (37 faces of 16 crystals), and five elements' mean surface energies within 21% of measurement; compounds' are untested."}, "notes": ["The surface stress is rough: in our test on one face of a metal, it went from 0.8 to 1.9 N/m with the mesh and the thickness.", "The cut breaks 7.8 Ba–P (3.36 Å), 3.9 Pd–P (2.39 Å), 3.9 P–P (2.20 Å) and 1.9 Pd–Pd (2.98 Å) bonds per nm², besides 11.7 Ba–P (3.90 Å) contacts, for the two new faces together.", "The slab is bare and stoichiometric. A learned potential (PET-OMat) chose its cut and starting positions, from which r²SCAN relaxed it. A reconstruction may have been missed, and no other thickness was tried."], "structure": {"cell": {"a": 6.845, "c": 5.962}, "sites": [["Ba", "2a", 0, 0, 0], ["Pd", "4d", 0, 0.5, 0.25], ["P", "8j", 0.2732, 0.5, 0]], "relaxed_in": "r²SCAN", "starting_structure": "a calculated one from the Materials Project", "slab": {"atoms": 28, "thickness_A": 10.9, "surface_cell": {"a": 5.68, "b": 9.08, "gamma": 96.3}}}, "values": {"surface_energy_J_per_m2": 0.55, "work_function_eV": 3.9, "tensile_surface_stress_averaged_over_directions_N_per_m": -0.4, "outer_atoms_move_out_from_slab_middle_A": {"Pd": -0.33, "P": -0.21}}, "ground_state": {"method": "r²SCAN", "program": "dft", "energy_above_hull_meV_per_atom": 21, "magnetic_order": "none"}, "run_times": {"this_property": ["The learned potential PET-OMat, first guess at the structure, which DFT may not use (7 atoms): 13 s on 4 vCPUs (Intel Xeon).", "The learned potential PET-OMat, screening and relaxations of candidate slabs, 3 runs (at most 112 atoms): from 42 s (1 face) to 4.3 min (12 faces) on 16 vCPUs (Intel Xeon), summing to 6.0 min.", "r²SCAN relaxation in a fixed cell, 4 runs (cell with vacuum): from 29 s (21 atoms, 49 k-points, 5 steps) to 87 s (42 atoms, 28 k-points, 8 steps) on 16 vCPUs (AMD EPYC), summing to 3.8 min.", "r²SCAN single point, 5 runs: from 23 s (21 atoms, 100 k-points, cell with vacuum) to 87 s (42 atoms, 60 k-points, cell with vacuum) on 16 vCPUs, summing to 4.3 min.", "r²SCAN single point, 2 runs (7 atoms): 30 s (1,400 k-points) and 66 s (1,440 k-points) on 4 vCPUs.", "r²SCAN single point (42 atoms, 48 k-points, cell with vacuum): 5 s on one H100 GPU.", "Together these used 3.9 vCPU-hours and 5 s of an H100.", "These runs were for 4 cuts of its faces together."]}}